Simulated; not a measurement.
{"formula": "YTaRh2", "space_group": "P4/mmm", "property": "Bader charges", "method": {"name": "r²SCAN, with Bader's analysis of the density", "program": "our DFT code", "known_error": "In our tests on over 100 crystals, our DFT code's and VASP's mean charges of an element differed by 0.01 e in the median, and by about 0.3 e at most, in perchlorates, where our DFT code's match a calculation with all the electrons."}, "notes": ["A Bader charge is not an oxidation state: in a salt it's usually smaller, and in an alloy it also counts how the atoms share the space.", "Our own script averages the atoms' charges, and gives any maximum of the density on a bond between two like atoms of a non-metal or metalloid to those atoms.", "Electrons between the atoms, as in an electride, count as an atom's unless the density has a maximum there.", "The values leave out spin–orbit coupling."], "values": {"mean_charges_e": {"Y": 1.53, "Ta": 1.43, "Rh": -1.48}, "mean_basin_volumes_Å3": {"Y": 15.5, "Ta": 13.2, "Rh": 22.0}}, "structure": {"cell": {"a": 3.155, "c": 7.305}, "sites": [["Y", "1a", 0, 0, 0], ["Ta", "1b", 0, 0, 0.5], ["Rh", "2h", 0.5, 0.5, 0.2975]], "relaxed_in": "r²SCAN", "starting_structure": "a calculated one from the Alexandria database"}, "ground_state": {"method": "r²SCAN", "program": "our DFT code", "energy_above_hull_meV_per_atom": 88, "magnetic_order": "none"}, "run_times": {"this_property": ["Our DFT code, r²SCAN single point with Bader charges (4 atoms, 2,890 k-points): 16 s on 4 vCPUs (AMD EPYC)."]}}